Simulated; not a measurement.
{"material": "amorphous Ge₃₂As₂₄Te₄₄", "nominal_atomic_percent": {"As": 24.0, "Ge": 32.0, "Te": 44.0}, "how_its_cells_were_made": "A learned potential (a NEP) cooled 6 melts of about 100 atoms (starting temperature 1200 K) at 0.7 K/ps, under 0.3 GPa, and another, PET-MAD, annealed them. VASP, in r²SCAN+rVV10 without spin, then relaxed each glass's atoms and volume at 0 K. The melts were cooled under a load, which was chosen to bring six trial glasses near their measured densities. So fast a quench leaves more disorder than a real glass has, and the composition may really crystallise or unmix.", "cell": "Number 6 of 6. One cell's values scatter about the glass's.", "atoms_in_the_cell": {"As": 24, "Ge": 32, "Te": 44}, "structure": {"method": "A learned potential's quench, last relaxed in r²SCAN+rVV10 by our DFT code.", "cubic_cell_side_angstrom": 14.437, "positions_angstrom": {"As": [[12.17, 4.46, 1.89], [8.22, 4.53, 10.6], [13.82, 9.27, 2.66], [5.93, 1.11, 10.59], [8.89, 4.69, 13.76], [7.27, 4.23, 4.22], [12.79, 8.1, 0.78], [0.4, 4.12, 5.85], [1.38, 2.31, 12.72], [4.17, 13.22, 13.39], [1.8, 8.96, 2.44], [8.9, 1.29, 13.18], [11.89, 8.38, 7.27], [8.01, 4.15, 8.11], [2.45, 11.04, 1.27], [5.54, 4.31, 8.06], [1.33, 0.41, 0.02], [1.36, 4.99, 7.92], [6.21, 10.29, 12.67], [6.77, 1.3, 0.03], [4.84, 11.92, 11.41], [13.39, 2.62, 2.98], [14.42, 8.55, 13.42], [4.9, 1.13, 12.84]], "Ge": [[3.02, 6.82, 7.39], [14.29, 12.83, 7.64], [9.77, 13.27, 4.98], [5.84, 8.09, 4.74], [10.52, 13.17, 10.34], [7.85, 6.54, 4.94], [2.72, 3.65, 14.32], [13.65, 1.33, 0.92], [11.73, 0.98, 4.07], [5.52, 7.04, 8.09], [6.66, 3.79, 14.43], [13.46, 11.7, 1.84], [5.75, 13.9, 7.24], [11.58, 5.34, 4.1], [6.73, 13.27, 10.75], [10.74, 4.44, 10.61], [6.92, 11.55, 3.84], [8.13, 2.08, 10.96], [11.63, 2.11, 11.49], [4.64, 1.9, 7.75], [1.53, 8.79, 7.58], [6.01, 0.78, 3.87], [11.35, 10.04, 9.08], [10.1, 8.27, 12.62], [3.39, 7.96, 11.22], [13.9, 8.17, 8.72], [14.12, 14.28, 9.78], [1.84, 7.61, 0.35], [13.98, 5.87, 9.77], [12.59, 10.4, 5.96], [5.25, 4.29, 5.61], [12.89, 3.05, 7.12]], "Te": [[5.37, 9.48, 6.89], [1.74, 5.97, 11.52], [13.67, 10.32, 10.24], [0.84, 10.57, 5.75], [4.71, 4.73, 12.96], [12.69, 13.68, 11.91], [3.7, 6.37, 4.79], [4.07, 8.73, 13.69], [0.6, 11.08, 13.8], [4.81, 12.89, 4.85], [2.28, 14.16, 10.45], [9.9, 1.16, 9.25], [5.89, 7.44, 10.62], [9.14, 9.74, 10.6], [9.7, 3.6, 1.64], [13.71, 2.47, 9.8], [3.15, 1.59, 1.49], [8.42, 13.22, 2.57], [11.9, 13.82, 0.91], [13.49, 3.25, 13.48], [11.49, 11.34, 3.73], [5.77, 4.96, 2.17], [8.39, 6.7, 7.56], [11.87, 6.42, 12.04], [11.49, 5.26, 8.19], [2.36, 2.7, 8.93], [1.4, 5.25, 1.48], [8.8, 13.19, 12.49], [1.15, 12.9, 2.8], [6.17, 12.03, 0.22], [7.48, 12.19, 8.53], [13.78, 6.41, 5.09], [7.67, 0.91, 5.98], [10.0, 7.41, 3.77], [11.05, 9.94, 14.44], [2.81, 10.0, 9.58], [10.64, 3.2, 5.39], [3.79, 2.18, 5.16], [13.76, 0.59, 5.98], [8.49, 10.78, 5.71], [8.16, 7.17, 14.04], [2.74, 12.95, 7.98], [5.83, 9.55, 2.52], [11.42, 12.25, 7.62]]}}, "density": {"method": "The volume that VASP's r²SCAN+rVV10 gave after the learned potential's quench.", "known_error": "It was about 4% under the measured density in 32 chalcogenide glasses and films.", "g_per_cm3": 5.37}, "thermal_conductivity": {"method": "Calculated by the harmonic theory of Allen and Feldman, in r²SCAN+rVV10 without spin, by our plane-wave PAW DFT code. That relaxed the cell's atoms again at its volume, to 0.003 eV/Å, and found its force constants by perturbation theory, at 300 eV and Γ. They were interpolated to 4×4×4 wavevectors. The long-ranged forces of the Born charges are left out in this cell, where the filled and empty levels at that k-point, which may be a defect's, lie within 0.5 eV, and the levels there are smeared by 0.05 eV. A mode's diffusivity sums its couplings to the others by the heat flux, and we gave that sum's delta function a Gaussian's standard deviation of 0.35 meV, which is four spacings of the lower half of the modes. The modes have Bose–Einstein statistics, and the structure is frozen at every temperature. Anharmonicity, the long free paths of sound waves, any electrons' heat and a film's interfaces are left out.", "known_error": "It usually reads low, and it failed its check on changes. For about 35 chalcogenide glasses and films at room temperature, it gave a median of about 0.75 of the measured value, and 0.6 to 1.15 for eight in ten. Most bulk selenides read about 0.7, as did Ge₂Sb₂Te₅, the best-measured film, while one laboratory's films and two Te-rich glasses mostly read high. It followed the changes among bulk Ge–Ga–Se glasses, but among like tellurides it did worse than assuming none. Other temperatures are unchecked, and many such glasses soften or crystallise below 600 K.", "at_300_k_w_per_m_k": 0.147, "along_x_y_and_z_at_300_k_w_per_m_k": [0.153, 0.154, 0.133], "by_temperature_w_per_m_k": {"100 K": 0.136, "150 K": 0.142, "200 K": 0.145, "250 K": 0.146, "300 K": 0.147, "400 K": 0.148, "500 K": 0.148, "600 K": 0.148}}, "run_times": ["r²SCAN+rVV10 relaxation, perturbation theory and Allen–Feldman sums in our DFT code (100 atoms): 1,100 s on 16 vCPUs (AMD EPYC)."]}